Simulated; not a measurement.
{"material": "amorphous La₂O₃", "defect": "Nb in place of La", "method": "These results are calculated by density functional theory, in the hybrid HSE06 unless a key names another functional. The film is modelled by 6 periodic cells, with no surface, which were chosen from 9 for a low energy and a wide gap. First the learned potential PET-MAD-S 1.6 quenched them from the melt at about 400 K/ps, with springs to keep hot anions from pairing. r²SCAN then aged each by keeping whichever of over 100 local disturbances lowered it, and r²SCAN+rVV10 relaxed it to zero stress. Plain r²SCAN then relaxed its atoms once more. Each site is a random La atom of a cell. The film only relaxes about the defect, and isn't melted or annealed with it, so an impurity that was there during growth may be bonded otherwise. Our plane-wave PAW DFT code relaxed each charge at fixed volume and spin, first in r²SCAN (500 eV) from distorted starts and from the neighbouring charges' structures, and then in HSE06 (450 eV) from the best of those, at Γ. Spin–orbit coupling and zero-point motion are left out. Charged cells have Kumagai and Oba's correction, and vertical levels that of Gake et al., both in our own code, with the film's dielectric constants from perturbation theory in r²SCAN, at Γ in one to three of its cells.", "known_error": "In our tests, mostly on vacancies, H and main-group guests in oxides and nitrides, a site's thermodynamic level in HSE06 moved by 0.05 eV in VASP at the same structures (root mean square), by 0.2 in a cell four times as large, and by 0.2 with 60% more starts, which moved a mean of six sites by 0.1. Most hardly moved, and a few by 1 eV or more. Those starts moved HSE06's vertical levels by 0.4 eV, and formation energies in both HSE06 and r²SCAN by 0.2, apart from two sites in Si₃N₄. Where we compared them, HSE06's gaps of such cells lay from about 1.5 eV under measured ones (SiO₂ and AlN) to about 1 over (Nb₂O₅), so whether a level near an edge is in a real film's gap isn't settled.", "check_against_measurements": "In HSE06, eleven vertical levels in amorphous oxides were 0.9 eV from measured absorption, photoemission and detrapping energies (root mean square), which misses our bar of 0.6, though an absorption also has the attraction that these leave out. The error in a change was 1.2 eV, against 2.1 for predicting none. HSE06's thermodynamic levels in two silicate glasses failed against redox potentials in melts: under 80% of pairs were in order, and changes were worse than predicting none. A melt compensates each charge and these cells don't, and the errors follow the defect's charge, by about 1 eV for each unit.", "definitions": "A level is the Fermi level at which two relaxed charges are equal in energy, whatever barrier lies between them. A vertical level keeps the atoms of its first charge, and has no attraction between electron and hole. Each method's edges are its own highest filled and lowest empty levels of the same cell with nothing added. They can be tail states, and they and the film's own traps can lie on the miscoordinated atoms that a fast quench leaves. U is the level at which a charge gains an electron less that at which it loses one. It is given only at sites where every carrier is on or beside the defect, and the spin on the Nb changes in both steps with no bond between anions made or broken, so its mean needn't be the difference of the mean levels. A carrier counts as spread if under about half of it lies in a sphere of 15 atoms' volume. So small a cell can't hold a shallow, hydrogen-like state. A state with no unpaired electron is spin-restricted. Each method has its own state of each charge, which is the lowest that it found, except that one with a spread carrier has to be 0.7 eV lower to count, and one with a carrier trapped elsewhere 0.5 eV. Charges that weren't tried can be lower, as the film itself can trap further carriers. A bond is any contact within 0.45 Å of the covalent radii's sum that no third atom bridges at over 80°. Formation energies have the Fermi level at the method's own valence edge, and exchange atoms with bcc Nb and double hcp La. They leave out what the glass itself gained, where undoing the defect shows a gain. If the Nb held all the change, its formal valence would be the charge plus 3. An atom's spin or share is that in its Voronoi cell.", "charges_tried": ["+2", "+1", "0", "−1"], "site": "6 of 6", "place_angstrom": [11.7, 11.97, 2.15], "bonds_of_the_La_that_was_there_in_r2scan": "O at 2.35, O at 2.38, O at 2.41, O at 2.49, O at 2.51, O at 2.58, O at 2.73 Å", "the_host_cells_atoms_by_number_of_bonds_in_r2scan": {"La": {"5": 3, "6": 23, "7": 14, "8": 2}, "O": {"3": 3, "4": 44, "5": 16}}, "structure_before_relaxing_made_from_the_r2scan_host": {"lattice_angstrom": [[11.763, 0.133, 0.508], [0.148, 12.619, -0.641], [0.507, -0.644, 12.442]], "positions_angstrom": {"La1": [4.9, 6.65, 0.11], "La2": [3.25, 6.05, 3.95], "La3": [11.26, 0.66, 9.32], "La4": [10.27, 8.8, 2.62], "La5": [2.39, 3.33, 6.77], "La6": [8.41, 4.09, 10.87], "La7": [2.24, -0.14, 11.68], "La8": [8.56, 5.63, 2.0], "La9": [11.44, 1.19, 5.77], "La10": [11.15, 10.33, 11.17], "La11": [7.39, 9.09, 0.15], "La12": [10.57, 4.49, 8.13], "La13": [5.77, 4.69, 7.75], "La14": [5.37, 11.52, 13.13], "La15": [9.02, 0.75, 11.76], "La16": [5.88, 3.0, 1.33], "La17": [10.83, 2.67, 1.48], "La18": [8.22, 11.24, 5.18], "La19": [4.63, 0.29, 8.05], "La20": [3.09, 0.0, 4.68], "La21": [10.42, 10.08, 7.62], "La22": [5.29, 2.91, 4.64], "La23": [7.67, 7.21, 9.2], "La24": [2.41, 2.78, 2.23], "La25": [2.46, 9.59, 0.31], "La26": [1.73, 9.49, 4.25], "La27": [8.2, 12.56, 1.99], "La28": [4.46, 2.84, 10.71], "La29": [0.79, 7.15, 7.1], "La30": [11.17, 6.83, 11.3], "La31": [8.42, 7.64, 5.76], "La32": [1.03, 3.37, 10.28], "La33": [7.15, 10.84, 9.11], "La34": [8.69, 2.94, 4.54], "La35": [11.38, 5.59, 4.7], "La36": [5.13, 8.79, 6.54], "La37": [3.19, 6.36, 9.71], "La38": [1.31, 6.09, 0.81], "La39": [7.97, 1.79, 7.76], "La40": [2.54, 10.24, 7.99], "La41": [5.28, 9.07, 2.79], "O42": [1.47, 4.91, 2.9], "O43": [10.33, 1.34, 3.71], "O44": [7.55, 0.8, 4.77], "O45": [3.27, 7.17, 1.8], "O46": [4.41, 1.22, 3.04], "O47": [1.11, 7.24, 4.57], "O48": [9.79, 9.48, 5.41], "O49": [9.73, 9.42, 0.28], "O50": [0.74, 4.85, 6.16], "O51": [6.69, 0.79, 0.65], "O52": [1.86, 7.25, 11.5], "O53": [3.02, 7.94, 7.86], "O54": [6.02, 2.31, 9.01], "O55": [9.95, 2.95, 6.5], "O56": [3.56, 10.74, 2.41], "O57": [0.97, 1.09, 1.41], "O58": [6.95, 3.37, 6.25], "O59": [11.13, 8.57, 9.47], "O60": [6.77, 7.31, 1.73], "O61": [8.06, 9.31, 7.71], "O62": [3.36, 11.28, 6.01], "O63": [6.32, 3.8, 12.03], "O64": [1.75, 2.03, 4.67], "O65": [10.68, 6.77, 1.2], "O66": [4.11, 1.57, 6.24], "O67": [8.5, 3.43, 0.53], "O68": [10.13, 4.22, 3.13], "O69": [8.18, 4.81, 8.68], "O70": [12.67, 11.51, 9.62], "O71": [6.72, 9.39, 4.86], "O72": [3.74, 2.07, 0.28], "O73": [3.93, 10.87, 11.56], "O74": [0.88, 9.51, 6.49], "O75": [3.46, 4.86, 11.63], "O76": [0.66, 9.4, 2.09], "O77": [10.22, 12.44, 6.68], "O78": [3.91, 8.33, 4.59], "O79": [7.13, 3.88, 3.13], "O80": [4.99, 10.53, 8.24], "O81": [4.28, 4.15, 2.76], "O82": [9.38, 6.87, 3.82], "O83": [7.45, 9.13, 10.51], "O84": [1.0, 11.84, 3.81], "O85": [10.2, 6.61, 6.96], "O86": [9.74, 0.25, 0.97], "O87": [6.65, 10.83, 1.75], "O88": [8.63, 6.46, 11.32], "O89": [9.62, 11.54, 9.63], "O90": [4.85, 8.98, 0.29], "O91": [0.86, 3.81, 0.19], "O92": [3.5, 4.12, 8.79], "O93": [6.42, 6.92, 7.04], "O94": [0.72, 11.12, -0.45], "O95": [9.54, 11.03, 2.99], "O96": [9.22, 2.01, 9.71], "O97": [11.63, 1.48, 11.48], "O98": [3.16, 1.04, 9.76], "O99": [0.98, 5.73, 9.03], "O100": [10.74, 4.51, 10.67], "O101": [6.94, -0.33, 7.74], "O102": [5.66, 6.17, 9.94], "O103": [4.16, 4.63, 5.79], "O104": [12.28, 2.61, 8.56], "Nb105": [11.7, 11.97, 2.15]}}, "gap_in_hse06_ev": 4.62, "gap_in_r2scan_ev": 3.64, "levels": [{"charges": "+2/+1", "above_valence_edge_in_hse06_ev": 4.1, "below_conduction_edge_in_hse06_ev": 0.53, "above_valence_edge_in_r2scan_ev": 3.25}, {"charges": "+1/0", "above_valence_edge_in_hse06_ev": 3.63, "below_conduction_edge_in_hse06_ev": 0.99, "above_valence_edge_in_r2scan_ev": 2.79, "notes_on_hse06": ["Here a carrier lies mainly on the film's atoms beyond the defect's first neighbours at charge 0, in a trap that the film has anyway or that the defect made."]}, {"charges": "0/−1", "above_valence_edge_in_hse06_ev": 4.0, "below_conduction_edge_in_hse06_ev": 0.63, "above_valence_edge_in_r2scan_ev": 3.22, "notes_on_hse06": ["Here a carrier lies mainly on the film's atoms beyond the defect's first neighbours at charge 0 and −1, in a trap that the film has anyway or that the defect made."]}, {"charges": "+2/0", "above_valence_edge_in_hse06_ev": 3.86, "below_conduction_edge_in_hse06_ev": 0.76, "above_valence_edge_in_r2scan_ev": 3.02, "notes_on_hse06": ["Here a carrier lies mainly on the film's atoms beyond the defect's first neighbours at charge 0, in a trap that the film has anyway or that the defect made."]}], "vertical_levels": [{"from_charge": "+1", "to_charge": "+2", "above_valence_edge_in_hse06_ev": 2.56, "below_conduction_edge_in_hse06_ev": 2.06}], "states_in_hse06": [{"charge": "+2", "unpaired_electrons": 0, "lowest_of_the_charges_tried_at_fermi_levels": "below 3.86 eV", "formation_energy_in_r2scan_ev": -3.65, "correction_included_in_hse06_ev": 0.17, "bonds_of_the_added_Nb": "O at 1.89, O at 1.89, O at 1.97, O at 1.98, O at 2.09, O at 2.18 Å", "unpaired_electrons_tried_in_either_method": [0], "starts": {"HSE06": 2, "r²SCAN": 12}, "largest_force_ev_per_angstrom": 0.038, "relaxed_positions_of_atoms_that_moved_over_0.15_angstrom": {"La2": [3.44, 5.84, 3.99], "La3": [11.54, 0.76, 9.15], "La4": [10.51, 9.04, 2.49], "La5": [2.28, 3.13, 6.93], "La8": [8.81, 5.98, 1.81], "La9": [10.83, 0.47, 5.7], "La12": [10.52, 4.36, 8.04], "La13": [5.73, 4.61, 7.6], "La14": [5.37, 11.53, 13.35], "La15": [9.19, 0.7, 11.69], "La16": [6.05, 2.91, 1.17], "La17": [10.74, 2.92, 1.43], "La18": [7.95, 11.1, 5.47], "La20": [2.75, -0.22, 4.87], "La22": [5.18, 2.58, 4.61], "La24": [2.52, 2.86, 1.92], "La25": [2.51, 9.66, 0.53], "La26": [1.94, 9.14, 4.31], "La28": [4.5, 2.97, 10.62], "La32": [1.01, 3.55, 10.39], "La33": [7.05, 10.77, 9.22], "La38": [1.43, 6.29, 0.88], "O43": [10.39, 1.47, 3.4], "O44": [8.31, 0.52, 5.18], "O45": [3.52, 7.0, 1.85], "O46": [3.86, 1.07, 3.14], "O47": [1.4, 7.01, 4.79], "O48": [9.7, 9.63, 5.39], "O50": [0.66, 4.61, 6.12], "O51": [6.75, 0.68, 0.56], "O52": [2.01, 7.4, 11.57], "O54": [5.88, 2.31, 8.83], "O55": [9.94, 2.62, 6.56], "O56": [3.55, 10.55, 2.63], "O57": [0.82, 1.21, 1.3], "O58": [6.93, 3.25, 6.08], "O62": [3.39, 10.8, 5.85], "O64": [1.0, 0.68, 6.42], "O65": [10.77, 6.84, 1.08], "O66": [3.92, 1.36, 6.18], "O68": [9.93, 4.41, 3.19], "O70": [12.81, 11.53, 9.77], "O71": [6.68, 9.24, 4.88], "O72": [3.82, 2.16, 0.19], "O73": [3.79, 11.0, 11.87], "O74": [0.79, 9.4, 6.43], "O76": [0.93, 8.66, 2.19], "O77": [10.09, 12.24, 7.01], "O78": [4.04, 8.07, 4.61], "O79": [7.06, 2.17, 3.16], "O80": [4.86, 10.58, 8.3], "O81": [4.53, 3.94, 2.75], "O82": [9.55, 7.16, 3.66], "O83": [7.22, 8.97, 10.45], "O84": [0.86, 12.1, 2.95], "O85": [10.25, 6.56, 6.82], "O86": [9.93, 0.32, 1.03], "O87": [6.75, 10.9, 1.92], "O89": [9.55, 11.32, 9.86], "O90": [4.88, 9.08, 0.4], "O91": [0.87, 3.94, 0.31], "O93": [6.48, 6.82, 6.92], "O94": [0.5, 11.15, 0.11], "O95": [10.2, 11.4, 2.72], "O101": [6.82, -0.34, 7.9], "O103": [4.1, 4.35, 5.77], "O104": [12.23, 2.89, 8.86], "Nb105": [11.6, 12.51, 1.9]}}, {"charge": "+1", "unpaired_electrons": 1, "carriers": "on or beside the defect", "formation_energy_in_r2scan_ev": -0.4, "correction_included_in_hse06_ev": 0.03, "bonds_of_the_added_Nb": "O at 1.97, O at 1.99, O at 2.01, O at 2.08, O at 2.17, O at 2.22 Å", "atoms_with_most_spin": [{"atom": "Nb105", "spin": 0.64}], "other_minima": [{"uncorrected_energy_over_this_in_hse06_ev": -0.39, "unpaired_electrons": 1, "carriers": "some trapped elsewhere in the film"}], "unpaired_electrons_tried_in_either_method": [1], "starts": {"HSE06": 3, "r²SCAN": 16}, "largest_force_ev_per_angstrom": 0.015, "relaxed_positions_of_atoms_that_moved_over_0.15_angstrom": {"La2": [3.41, 5.97, 3.95], "La4": [10.61, 9.17, 2.4], "La5": [2.24, 3.19, 6.72], "La7": [2.28, 0.09, 11.62], "La8": [8.83, 6.04, 1.79], "La9": [11.0, 0.73, 5.61], "La10": [11.27, 10.35, 11.3], "La13": [5.69, 4.66, 7.61], "La14": [5.36, 11.42, 13.25], "La16": [5.9, 2.93, 1.19], "La17": [10.73, 2.91, 1.45], "La18": [8.12, 11.17, 5.4], "La20": [2.77, -0.08, 4.66], "La22": [5.19, 2.68, 4.61], "La24": [2.44, 2.86, 2.03], "La25": [2.43, 9.64, 0.55], "La26": [1.85, 9.31, 4.3], "La27": [8.19, 12.77, 2.14], "La28": [4.5, 2.99, 10.59], "La31": [8.52, 7.72, 5.62], "La32": [1.03, 3.53, 10.29], "La35": [11.5, 5.79, 4.63], "La38": [1.44, 6.26, 0.83], "O43": [10.27, 1.56, 3.46], "O44": [8.2, 0.68, 5.24], "O45": [3.57, 7.03, 1.8], "O46": [4.05, 1.09, 3.02], "O47": [1.4, 7.12, 4.8], "O52": [2.0, 7.4, 11.54], "O54": [5.92, 2.4, 8.81], "O55": [9.89, 2.75, 6.58], "O56": [3.59, 10.6, 2.59], "O57": [0.78, 1.1, 1.43], "O58": [6.91, 3.37, 6.08], "O59": [11.25, 8.66, 9.56], "O62": [3.2, 11.23, 6.02], "O64": [1.29, 1.64, 5.17], "O65": [10.81, 6.78, 0.99], "O66": [3.99, 1.44, 6.16], "O68": [9.97, 4.49, 3.16], "O70": [12.82, 11.56, 9.85], "O72": [3.7, 2.21, 0.2], "O73": [3.62, 10.98, 11.84], "O76": [0.97, 8.49, 2.23], "O77": [10.31, 12.27, 6.93], "O79": [7.06, 2.35, 3.14], "O81": [4.44, 3.99, 2.75], "O82": [9.59, 7.25, 3.6], "O83": [7.3, 9.02, 10.43], "O84": [0.82, 11.71, 3.16], "O86": [9.85, 0.29, 1.07], "O87": [6.75, 10.93, 1.9], "O89": [9.68, 11.43, 9.83], "O90": [4.9, 9.18, 0.37], "O93": [6.5, 6.86, 6.92], "O94": [0.27, 10.77, 0.42], "O95": [9.97, 11.43, 2.85], "O96": [9.14, 1.88, 9.78], "O103": [4.09, 4.48, 5.73], "O104": [12.26, 2.71, 8.76], "Nb105": [11.48, 12.47, 2.02]}}, {"charge": "0", "unpaired_electrons": 2, "carriers": "some trapped elsewhere in the film", "lowest_of_the_charges_tried_at_fermi_levels": "above 3.86 eV and below 4.00 eV", "formation_energy_in_r2scan_ev": 2.39, "bonds_of_the_added_Nb": "O at 1.89, O at 1.91, O at 1.93, O at 2.03, O at 2.07, O at 2.12 Å", "atoms_with_most_spin": [{"atom": "La8", "spin": 0.21, "from_the_added_atom_angstrom": 6.6, "bonds": "O at 2.28, O at 2.39, O at 2.43, O at 2.45, O at 2.83 Å"}, {"atom": "La24", "spin": 0.18, "from_the_added_atom_angstrom": 4.2, "bonds": "O at 2.34, O at 2.36, O at 2.44, O at 2.47, O at 2.50, O at 2.60 Å"}, {"atom": "La5", "spin": 0.16, "from_the_added_atom_angstrom": 6.5, "bonds": "O at 2.33, O at 2.35, O at 2.46, O at 2.47, O at 2.52, O at 3.07 Å"}, {"atom": "La34", "spin": 0.15, "from_the_added_atom_angstrom": 4.6, "bonds": "O at 2.30, O at 2.37, O at 2.37, O at 2.40, O at 2.56, O at 2.61 Å"}], "other_minima": [{"uncorrected_energy_over_this_in_hse06_ev": 0.19, "unpaired_electrons": 2}, {"uncorrected_energy_over_this_in_hse06_ev": 0.58, "unpaired_electrons": 2, "carriers": "on or beside the defect"}], "unpaired_electrons_tried_in_either_method": [0, 2], "starts": {"HSE06": 4, "r²SCAN": 24}, "largest_force_ev_per_angstrom": 0.051, "relaxed_positions_of_atoms_that_moved_over_0.15_angstrom": {"La1": [5.09, 6.81, -0.01], "La2": [3.53, 5.85, 3.93], "La3": [11.47, 0.73, 9.12], "La4": [10.57, 9.32, 2.68], "La5": [2.26, 3.19, 6.88], "La7": [2.18, 0.12, 11.58], "La8": [8.82, 6.06, 1.81], "La9": [10.8, 0.63, 5.67], "La11": [7.43, 9.29, 0.12], "La12": [10.46, 4.42, 7.96], "La13": [5.72, 4.68, 7.61], "La15": [9.25, 0.74, 11.73], "La16": [6.07, 3.01, 1.21], "La17": [10.87, 3.2, 1.42], "La18": [8.04, 11.16, 5.42], "La20": [2.69, -0.16, 4.85], "La22": [5.12, 2.58, 4.65], "La24": [2.54, 2.79, 2.02], "La25": [2.47, 9.71, 0.57], "La26": [2.02, 9.14, 4.33], "La27": [8.21, 12.78, 2.09], "La28": [4.42, 3.01, 10.71], "La31": [8.47, 7.63, 5.51], "La32": [0.89, 3.61, 10.33], "La34": [8.64, 3.13, 4.54], "La35": [11.58, 5.7, 4.62], "La37": [3.24, 6.51, 9.74], "La38": [1.53, 6.26, 0.79], "O42": [1.59, 4.91, 2.78], "O43": [10.26, 1.59, 3.28], "O44": [8.24, 0.64, 5.22], "O45": [3.64, 7.05, 1.81], "O46": [3.99, 0.94, 3.14], "O47": [1.52, 7.0, 4.82], "O48": [9.75, 9.59, 5.27], "O49": [9.79, 9.23, 0.37], "O52": [1.97, 7.45, 11.57], "O54": [5.86, 2.31, 8.93], "O55": [9.88, 2.69, 6.5], "O56": [3.44, 10.47, 2.7], "O57": [0.72, 1.23, 1.3], "O58": [6.86, 3.22, 6.15], "O60": [6.94, 7.52, 1.61], "O62": [3.4, 10.8, 5.84], "O64": [0.92, 0.45, 6.57], "O65": [10.96, 5.91, 0.62], "O66": [3.88, 1.37, 6.24], "O68": [10.04, 4.49, 3.21], "O69": [8.08, 4.73, 8.58], "O70": [12.79, 11.54, 9.84], "O72": [3.96, 2.06, 0.28], "O73": [3.62, 11.08, 11.9], "O75": [3.61, 5.09, 11.62], "O76": [0.95, 8.58, 2.23], "O77": [10.02, 12.21, 6.92], "O78": [4.11, 8.08, 4.61], "O79": [7.01, 2.23, 3.19], "O80": [4.89, 10.63, 8.33], "O81": [4.46, 3.9, 2.76], "O82": [9.76, 7.26, 3.5], "O84": [0.79, 12.19, 2.95], "O85": [10.21, 6.68, 6.79], "O86": [9.87, 0.17, 1.02], "O87": [6.77, 10.96, 1.9], "O89": [9.65, 11.36, 9.84], "O90": [4.89, 9.24, 0.37], "O91": [1.32, 3.66, 0.06], "O94": [0.34, 11.04, 0.31], "O95": [10.08, 11.57, 2.92], "O99": [1.04, 5.89, 9.16], "O100": [10.57, 4.68, 10.32], "O101": [6.8, -0.33, 7.83], "O102": [5.66, 6.28, 9.82], "O103": [4.11, 4.42, 5.8], "O104": [12.2, 2.88, 8.81], "Nb105": [11.49, 12.61, 1.89]}}, {"charge": "−1", "unpaired_electrons": 1, "carriers": "some trapped elsewhere in the film", "lowest_of_the_charges_tried_at_fermi_levels": "above 4.00 eV", "formation_energy_in_r2scan_ev": 5.61, "correction_included_in_hse06_ev": 0.14, "bonds_of_the_added_Nb": "O at 1.89, O at 1.90, O at 1.93, O at 2.03, O at 2.06, O at 2.12 Å", "shortest_new_or_shortened_unbridged_contacts_between_the_films_cations": ["La31–La34 at 4.49 Å"], "atoms_with_most_spin": [{"atom": "La8", "spin": -0.21, "from_the_added_atom_angstrom": 6.6, "bonds": "O at 2.29, O at 2.40, O at 2.41, O at 2.46, O at 2.82 Å"}, {"atom": "La35", "spin": 0.2, "from_the_added_atom_angstrom": 6.0, "bonds": "O at 2.30, O at 2.36, O at 2.40, O at 2.41, O at 2.55 Å"}, {"atom": "La24", "spin": 0.17, "from_the_added_atom_angstrom": 4.2, "bonds": "O at 2.34, O at 2.34, O at 2.42, O at 2.48, O at 2.49, O at 2.62 Å"}, {"atom": "La5", "spin": 0.17, "from_the_added_atom_angstrom": 6.5, "bonds": "O at 2.35, O at 2.41, O at 2.41, O at 2.44, O at 2.50 Å"}], "trapped_pairs": [{"what": "a pair of electrons", "mainly_on": [{"atom": "La8", "share": 0.21, "from_the_added_atom_angstrom": 6.6, "bonds": "O at 2.29, O at 2.40, O at 2.41, O at 2.46, O at 2.82 Å"}, {"atom": "La34", "share": 0.12, "from_the_added_atom_angstrom": 4.6, "bonds": "O at 2.33, O at 2.40, O at 2.40, O at 2.44, O at 2.56, O at 2.74, La at 4.49 Å"}]}], "other_minima": [{"uncorrected_energy_over_this_in_hse06_ev": 0.03, "unpaired_electrons": 3}, {"uncorrected_energy_over_this_in_hse06_ev": 0.06, "unpaired_electrons": 1}, {"uncorrected_energy_over_this_in_hse06_ev": 0.07, "unpaired_electrons": 3}], "unpaired_electrons_tried_in_either_method": [1, 3], "starts": {"HSE06": 4, "r²SCAN": 25}, "largest_force_ev_per_angstrom": 0.02, "relaxed_positions_of_atoms_that_moved_over_0.15_angstrom": {"La1": [5.11, 6.83, -0.03], "La2": [3.53, 5.86, 3.91], "La3": [11.41, 0.71, 9.11], "La4": [10.56, 9.3, 2.69], "La5": [2.24, 3.28, 6.88], "La7": [2.19, 0.14, 11.59], "La8": [8.83, 6.05, 1.78], "La9": [10.74, 0.49, 5.71], "La10": [11.27, 10.33, 11.28], "La11": [7.44, 9.32, 0.11], "La12": [10.37, 4.4, 7.9], "La15": [9.2, 0.71, 11.75], "La16": [6.08, 3.04, 1.25], "La17": [10.85, 3.12, 1.39], "La18": [7.99, 11.08, 5.48], "La19": [4.51, 0.36, 8.17], "La20": [2.67, -0.16, 4.89], "La21": [10.31, 9.81, 7.7], "La22": [5.13, 2.59, 4.67], "La24": [2.54, 2.79, 2.02], "La25": [2.49, 9.73, 0.6], "La26": [2.01, 9.13, 4.34], "La27": [8.21, 12.8, 2.16], "La28": [4.42, 3.02, 10.73], "La30": [11.07, 6.82, 11.17], "La31": [8.48, 7.55, 5.56], "La32": [0.86, 3.6, 10.3], "La34": [8.7, 3.17, 4.6], "La35": [11.57, 5.69, 4.51], "La37": [3.26, 6.53, 9.74], "La38": [1.53, 6.27, 0.75], "La40": [2.41, 10.25, 7.87], "O42": [1.61, 4.91, 2.74], "O43": [10.29, 1.57, 3.36], "O44": [8.2, 0.56, 5.24], "O45": [3.67, 7.07, 1.8], "O46": [3.99, 0.95, 3.18], "O47": [1.5, 6.99, 4.81], "O48": [9.72, 9.54, 5.26], "O49": [9.8, 9.24, 0.37], "O50": [0.53, 4.82, 6.17], "O52": [2.08, 7.48, 11.59], "O54": [5.82, 2.29, 8.95], "O55": [9.87, 2.52, 6.6], "O56": [3.45, 10.48, 2.73], "O57": [0.74, 1.22, 1.33], "O58": [6.85, 3.18, 6.17], "O59": [11.34, 8.71, 9.64], "O60": [6.96, 7.54, 1.58], "O61": [7.84, 9.44, 7.61], "O62": [3.42, 10.8, 5.86], "O63": [6.33, 3.95, 11.98], "O64": [0.87, 0.28, 6.62], "O65": [10.97, 5.97, 0.57], "O66": [3.8, 1.43, 6.27], "O68": [10.06, 4.45, 3.09], "O69": [8.04, 4.71, 8.58], "O70": [12.8, 11.6, 9.87], "O71": [6.72, 9.21, 4.86], "O72": [3.98, 2.11, 0.3], "O73": [3.63, 11.11, 11.94], "O74": [0.77, 9.38, 6.43], "O75": [3.62, 5.08, 11.62], "O76": [0.94, 8.57, 2.23], "O77": [9.93, 12.1, 6.97], "O78": [4.1, 8.08, 4.62], "O79": [7.04, 2.27, 3.23], "O80": [4.8, 10.65, 8.39], "O81": [4.45, 3.9, 2.79], "O82": [9.79, 7.22, 3.49], "O84": [0.8, 12.15, 2.99], "O85": [10.04, 7.18, 7.34], "O86": [9.89, 0.25, 1.08], "O87": [6.79, 10.96, 1.94], "O89": [9.61, 11.32, 9.91], "O90": [4.91, 9.29, 0.38], "O91": [1.3, 3.63, 0.04], "O94": [0.34, 11.04, 0.35], "O95": [10.09, 11.55, 2.94], "O96": [9.1, 1.9, 9.74], "O98": [3.1, 1.23, 9.82], "O99": [1.06, 5.88, 9.19], "O100": [10.55, 4.68, 10.27], "O101": [6.7, -0.35, 7.84], "O102": [5.67, 6.28, 9.82], "O103": [4.09, 4.45, 5.79], "O104": [12.18, 2.87, 8.76], "Nb105": [11.51, 12.61, 1.94]}}]}